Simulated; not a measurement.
{"formula": "LuNbO4", "space_group": "P2/c", "property": "electronic permittivity and Born charges", "method": {"name": "HSE06 perturbation theory, with the ions held, on the structure from r²SCAN", "program": "dft", "known_error": "In our tests of HSE06 on 19 crystals without moments, the electronic permittivity was typically 2% from the measured one, and at worst 35% too low."}, "notes": ["The indices and the reflectance, at normal incidence, hold well below the gap and above the vibrations, and the polarisability is by Clausius and Mossotti's relation. A single permittivity is a mean over directions, and the single index and the reflectance follow from the mean electronic permittivity. The principal indices are listed lowest first, and the birefringence is their spread.", "Tensors have x along a and y in the plane of a and b, and a Born tensor is that of the atom at its site's listed position, with a row for each direction of the field. An element's sites are numbered in the structure's order.", "The structure's stability wasn't tested in HSE06.", "The remaining notes are on the crystal's structure and ground state.", "In a wide-gap oxide of Ti, V, Nb, Ta, Mo or W, the gap in r²SCAN is typically 0 to 15% below the measured edge of absorption, by our tests."], "values": {"electronic_permittivity": 4.4, "refractive_index": 2.1, "principal_refractive_indices": [2.073, 2.077, 2.145], "birefringence": 0.073, "reflectance_below_the_gap": 0.126, "electronic_polarisability_Å3_per_formula_unit": 8.97, "electronic_permittivity_tensor": [[4.55, 0, 0.11], [0, 4.31, 0], [0.11, 0, 4.35]], "born_charges_e": [{"site": "Lu", "mean": 4.18, "tensor": [[4.73, 0, 0.13], [0, 3.83, 0], [0.13, 0, 4.0]]}, {"site": "Nb", "mean": 5.63, "tensor": [[5.6, 0, 0.27], [0, 5.7, 0], [0.38, 0, 5.59]]}, {"site": "O1", "mean": -2.47, "tensor": [[-2.6, -1.04, -0.85], [-1.12, -2.59, -0.41], [-0.92, -0.4, -2.2]]}, {"site": "O2", "mean": -2.44, "tensor": [[-2.56, 0.28, 0.65], [0.27, -2.17, -0.54], [0.67, -0.48, -2.59]]}]}, "structure": {"cell": {"a": 5.051, "b": 5.358, "c": 5.246, "beta": 95.29}, "sites": [["Lu", "2e", 0, 0.2409, 0.25], ["Nb", "2f", 0.5, 0.7088, 0.25], ["O", "4g", 0.2503, 0.0744, 0.5891], ["O", "4g", 0.2605, 0.4403, 0.9799]], "relaxed_in": "r²SCAN", "starting_structure": "a calculated one from the Materials Project"}, "ground_state": {"method": "r²SCAN", "program": "dft", "energy_above_hull_meV_per_atom": 0, "magnetic_order": "none"}, "run_times": {"this_property": ["HSE06 single point (12 atoms, 3×3×3 k-mesh): 15 s on 16 vCPUs (AMD EPYC).", "HSE06 DFPT permittivity and Born charges with their ground state (12 atoms, 3×3×3 k-mesh, 6×6×6 k-mesh for the field's response in a reduced basis, 3×3×3 k-mesh for the exact exchange in that response): 26 min on 16 vCPUs (AMD EPYC).", "Together these used 6.9 vCPU-hours."]}}